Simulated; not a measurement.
{"formula": "C4H6N2O7SSr", "space_group": "P-1", "property": "Bader charges", "method": {"name": "r²SCAN+rVV10, with Bader's analysis of the density", "program": "our DFT code", "known_error": "In our tests on over 100 crystals, our DFT code's and VASP's mean charges of an element differed by 0.01 e in the median, and by about 0.3 e at most, in perchlorates, where our DFT code's match a calculation with all the electrons."}, "notes": ["Sites are numbered by element in the order of the structure's list, and are given only where an element's atoms differ by 0.05 e or more.", "A Bader charge is not an oxidation state: in a salt it's usually smaller, and in an alloy it also counts how the atoms share the space.", "Our own script averages the atoms' charges, and gives any maximum of the density on a bond between two like atoms of a non-metal or metalloid to those atoms.", "The remaining notes are on the crystal's structure and ground state.", "The gap in r²SCAN+rVV10 is typically 20 to 30% too narrow, by our tests."], "values": {"mean_charges_e": {"Sr": 1.71, "C": 1.18, "O": -1.28, "N": -1.35, "H": 0.63, "S": 1.44}, "charges_of_unlike_sites_e": {"C1": 1.79, "C2": 0.55, "C3": 1.82, "C4": 0.57}, "mean_basin_volumes_Å3": {"Sr": 16.4, "C": 6.1, "O": 17.0, "N": 15.0, "H": 1.9, "S": 20.3}}, "structure": {"cell": {"a": 7.001, "b": 8.927, "c": 9.056, "alpha": 118.28, "beta": 109.64, "gamma": 93.28}, "sites": [["Sr", "2i", 0.1969, 0.3385, 0.4006], ["C", "2i", 0.0839, 0.8989, 0.2877], ["C", "2i", 0.2287, 0.9931, 0.488], ["C", "2i", 0.2806, 0.7271, 0.5289], ["C", "2i", 0.3258, 0.9194, 0.5929], ["O", "2i", 0.0214, 0.9947, 0.2243], ["O", "2i", 0.0328, 0.605, 0.8583], ["O", "2i", 0.0418, 0.7339, 0.1978], ["O", "2i", 0.1107, 0.66, 0.518], ["O", "2i", 0.2963, 0.1719, 0.1151], ["O", "2i", 0.3777, 0.5443, 0.7644], ["O", "2i", 0.4133, 0.6455, 0.4909], ["N", "2i", 0.2912, 0.1676, 0.5837], ["N", "2i", 0.4609, 0.0392, 0.7632], ["H", "2i", -0.0017, 0.4795, 0.8142], ["H", "2i", 0.0307, 0.6606, 0.9812], ["H", "2i", 0.1805, 0.1144, 0.9906], ["H", "2i", 0.275, 0.5871, 0.8141], ["H", "2i", 0.3574, 0.0786, 0.1213], ["H", "2i", 0.4929, 0.647, 0.8182], ["S", "2i", 0.4596, 0.234, 0.789]], "relaxed_in": "r²SCAN+rVV10", "starting_structure": "a calculated one from the Materials Cloud three-dimensional crystals database, as copied in the data set Massive Atomic Diversity"}, "ground_state": {"method": "r²SCAN+rVV10", "program": "our DFT code", "energy_above_hull_meV_per_atom": 139, "magnetic_order": "none"}, "notes_on_the_results": {"notes": ["The basins leave out 2% of the cell, where the density is under 0.001 electrons per bohr³."]}, "run_times": {"this_property": ["Our DFT code, r²SCAN+rVV10 single point with Bader charges (42 atoms, 96 k-points): 36 s on 16 vCPUs (AMD EPYC)."]}}